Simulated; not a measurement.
{"property": "XPS core-level shifts at a defect", "host": "α-Al₂O₃", "formula": "Al2O3", "space_group": "R-3c", "defect": "P on a site of O", "symbol": "P_O(+1)", "charge": 1, "series": ["Core-level shifts of P in α-Al₂O₃", "Core-level shifts of the host's atoms around a guest on a site of O in α-Al₂O₃"], "method": "Every value is calculated by DFT, and not measured, in the plane-wave PAW program VASP 6.6.1. The cell has 190 sites, on a lattice from r²SCAN in our DFT code, with one mean-value k-point, a cutoff of 410 eV and the PAW files Al_GW, O and P_GW. The start is the lowest state of this charge in an earlier search of many sites, shapes and spins, in r²SCAN and HSE06. Its relaxation is in the meta-GGA r²SCAN, as a closed shell. That state's bonds, charges and core levels are used to choose at most three atoms, within 5.5 Å of the defect. On that structure, r²SCAN, the screened hybrid HSE06 and the GGA PBEsol give each one's binding energy as the difference of two total energies (ΔSCF), without and with a whole core hole. Its electron leaves the cell, the valence electrons relax, and the atoms and the other core electrons are held. The hole has no spin, and there is no spin–orbit coupling. Such an energy holds a constant of the PAW file, so only its shift is given, from a reference in the same supercell. Our own code aligns each cell with the perfect one by its far atoms' core levels, and takes out the potential of a charged defect's images, as Kumagai and Oba's point charges (Phys. Rev. B 89, 195205) in the crystal's calculated static permittivity. Bader charges are from critic2, with the smooth valence density summed in the whole density's basins, so they can differ from all-electron ones. The warm-ups start from neutral atoms' density, which in a charged cell draws a harmless warning from VASP's mixer (BRMIX).", "definitions": "A positive shift is to a higher binding energy. It's that between two peaks of one sample, with one Fermi level, in the limit of few defects. A defect that moves the Fermi level also moves all the peaks together, which isn't counted. A charged defect's own potential is counted, with no screening by free carriers or by a nearby defect of the other sign. The initial-state part is from the Kohn–Sham core level in the ground state, and the screening part is the rest, which is negative where the electrons screen the hole better than at the reference. The final state is the one that an SCF with a closed shell reached, and there are no satellites, widths or intensities. Few atoms lie beside a dilute defect, so a shift doesn't show that its peak could be seen. A small v is a vacancy.", "lab_check": "This method missed its lab check, whose mark was a mean miss of 25%. On 36 shifts of a host's atom with one or two known bonds changed, r²SCAN's mean miss was 0.63 eV, or 56% of the measured shifts' mean size (59% in HSE06 and 52% in PBEsol). Of the 34 that were measured at 0.3 eV or more, it gave 33 the right sign and 1 almost no shift, but it gave the smaller shift of Si–H in silicon the wrong sign. All are lines of O, C, Si, Ge or As, so no metal's line was checked, and none was measured at a lone defect in a bulk crystal. They are of the same bond at a surface, at an interface or in a film, where its strain, screening and charge differ. Our shift was too large in 13 of the 14 where our defect was charged (mostly O–H), and too small in 15 of the 22 where it was neutral. On 6 shifts between two forms of a guest, mostly in heavily doped or implanted samples, r²SCAN's mean miss was 2.55 eV (89%), with every sign right. Most of that miss is from two shifts in SiO₂ between forms of opposite charge, which it made about 2.5 times too large.", "known_error": "In our tests in r²SCAN, a cell about twice as large moved 35 shifts at 16 charged defects by a mean 0.02 eV (1.5% of their mean size) and at most 0.08, and 12 shifts at 6 neutral ones by a mean 0.04 eV (6%) and at most 0.15, at a deep defect in silicon. A cutoff of 600 eV with harder PAW files for the light elements moved 20 shifts by a mean 0.01 eV (0.7%). Like atoms' core levels in the perfect cells differ by up to 0.04 eV, and mostly by under 0.01, so a shift of under 0.1 eV means little. Searching 47 defects again, with three times the random moves, found a state that was over 0.1 eV lower at 5 of their 154 stable charges (3%), all in oxides.", "notes": ["In our tests on a few gas molecules, the frozen core of this PAW file for P made P 2p shifts about 8% larger than all-electron ΔSCF's in PySCF.", "In our tests on a few gas molecules, the frozen core of this PAW file for Al put two Al 2p shifts a mean 0.15 eV (12%) off all-electron ΔSCF's in PySCF."], "lines": [{"line": "P 2p", "atom": "P1", "which": "the defect's own P", "neighbours_in_r²SCAN": "1 O at 1.84 Å and 4 Al at 2.13 to 2.34 Å", "Bader_charge_in_r²SCAN_e": -0.86, "against": "the line of P_Al(+2) in the same crystal", "shift_eV": {"r²SCAN": -6.91, "HSE06": -6.89, "PBEsol": -6.42}, "agreement_between_methods": "The three methods agree on the sign. They span 0.49 eV, or 7% of their mean size.", "parts_in_r²SCAN_eV": {"initial_state": -6.87, "screening": -0.04}, "alignment_and_images_included_in_r²SCAN_eV": -0.28, "reference_sites_in_r²SCAN": [{"neighbours": "6 O at 1.69 to 1.81 Å", "Bader_charge_e": 3.58}], "shift_in_r²SCAN_in_a_cell_of_380_sites_eV": -6.93}, {"line": "Al 2p", "atom": "Al5", "which": "the Al whose bonds the defect changes most, or one of several such, which is on or near a site of its own, 2.2 Å from the nearest part of the defect", "neighbours_in_r²SCAN": "5 O at 1.74 to 2.28 Å and 1 P at 2.20 Å", "Bader_charge_in_r²SCAN_e": 2.47, "against": "the line of Al in the perfect crystal", "shift_eV": {"r²SCAN": 0.12, "HSE06": 0.17, "PBEsol": 0.13}, "agreement_between_methods": "The three methods agree on the sign. They span 0.05 eV, or 36% of their mean size.", "parts_in_r²SCAN_eV": {"initial_state": 0.35, "screening": -0.23}, "alignment_and_images_included_in_r²SCAN_eV": 0.39, "reference_sites_in_r²SCAN": [{"neighbours": "6 O at 1.86 to 1.97 Å", "Bader_charge_e": 2.51}], "shift_in_r²SCAN_in_a_cell_of_380_sites_eV": 0.12}, {"line": "O 1s", "atom": "O2", "which": "the O whose bonds the defect changes most, or one of several such, which is on or near a site of its own, 1.8 Å from the nearest part of the defect", "neighbours_in_r²SCAN": "1 P at 1.84 Å and 3 Al at 1.92 to 2.09 Å", "Bader_charge_in_r²SCAN_e": -1.57, "against": "the line of O in the perfect crystal", "shift_eV": {"r²SCAN": 1.42, "HSE06": 1.44, "PBEsol": 1.34}, "agreement_between_methods": "The three methods agree on the sign. They span 0.10 eV, or 7% of their mean size.", "parts_in_r²SCAN_eV": {"initial_state": 2.11, "screening": -0.69}, "alignment_and_images_included_in_r²SCAN_eV": 0.4, "reference_sites_in_r²SCAN": [{"neighbours": "4 Al at 1.86 to 1.97 Å", "Bader_charge_e": -1.67}], "shift_in_r²SCAN_in_a_cell_of_380_sites_eV": 1.39}], "structure_in_r²SCAN": {"shape": "One P lies 0.39 Å from a 4-fold site of O, with 1 O at 1.84 Å and 4 Al at 2.13 to 2.34 Å. Of the host's other atoms, these have drawn apart: O–Al from 1.97 to 2.70 Å.", "largest_force_eV_per_Å": 0.02, "triplet_above_the_closed_shell_at_this_structure_and_k_point_eV": 2.61, "nearest_and_most_shifted_atoms": {"columns": "atom, x, y and z (Å from the defect's middle), Bader charge (e), and initial-state shift (eV; Al 2p, O 1s and P 2p) from its own site in the perfect crystal, or for one of the defect's own atoms from its reference", "rows": ["P1 0.000 0.000 0.000 -0.86 -6.87", "O2 -0.483 1.007 -1.461 -1.57 +2.11", "Al3 -1.695 -0.148 1.280 +2.46 -0.22", "Al4 1.108 -1.732 -0.707 +2.46 -0.15", "Al5 1.391 1.276 -1.132 +2.47 +0.35", "Al6 0.922 1.402 1.632 +2.48 +0.16", "O7 -0.437 -1.626 -2.023 -1.66 +0.22", "O8 0.305 2.656 0.322 -1.66 -0.03", "O9 1.851 -0.254 -2.010 -1.67 +0.23", "O10 -2.388 1.317 0.339 -1.66 +0.33", "O11 -2.220 -1.663 0.322 -1.67 +0.18", "O12 -0.706 -1.356 2.442 -1.66 +0.48", "O13 -0.710 1.195 2.528 -1.67 +0.11", "O14 2.600 1.348 0.229 -1.68 +0.30", "O15 0.072 -2.927 0.234 -1.67 +0.36", "O16 1.866 -0.068 2.349 -1.66 +0.48", "Al17 -1.337 2.643 -0.486 +2.51 +0.58", "Al18 -1.356 -0.198 -2.746 +2.51 +0.63", "O19 1.999 2.698 -1.940 -1.67 +0.60", "O20 -2.747 2.604 -1.895 -1.67 +0.60", "O21 -0.621 3.817 -1.899 -1.67 +0.65", "Al22 -1.416 2.747 -3.299 +2.49 +0.57", "O23 -2.047 1.169 -3.988 -1.67 +0.62"]}, "references": {"P_Al(+2)": "One P lies on a 6-fold site of Al, with 6 O at 1.69 to 1.81 Å."}, "primitive_cell_Å": ["-4.7596 0.0000 0.0000", "2.3798 -4.1219 0.0000", "-2.3798 1.3740 4.3321"], "supercell_matrix": [[-2, -3, -1], [0, 2, -1], [3, 0, -1]], "nearest_image_Å": 12.7}, "run_times": ["r²SCAN relaxation in VASP, with core levels and a triplet's single point, 2 runs (190 atoms): 741 to 815 s each on 16 vCPUs (AMD EPYC).", "r²SCAN relaxation of the perfect cell in VASP, with core levels and Bader charges (190 atoms): 284 s on 16 vCPUs (AMD EPYC).", "r²SCAN single point in VASP, and its Bader charges in critic2, 3 runs (190 atoms): 193 to 226 s each on 16 vCPUs (AMD EPYC, Intel Xeon).", "r²SCAN single points without a core hole and with each, in VASP, from a semilocal warm-up, 4 runs (190 atoms): 305 to 781 s each on 16 vCPUs (AMD EPYC, Intel Xeon).", "HSE06 single point without a core hole, in VASP, from a semilocal warm-up, 3 runs (190 atoms): 927 to 1,089 s each on 16 vCPUs (AMD EPYC, Intel Xeon).", "HSE06 single point with a core hole, in VASP, from a semilocal warm-up, 6 runs (190 atoms): 634 to 1,263 s each on 16 vCPUs (AMD EPYC, Intel Xeon).", "PBEsol single points without a core hole and with each, in VASP, from a semilocal warm-up, 4 runs (190 atoms): 157 to 400 s each on 16 vCPUs (AMD EPYC, Intel Xeon).", "PBEsol single point without a core hole, in VASP, from a semilocal warm-up (190 atoms): 63 s on 16 vCPUs (Intel Xeon).", "r²SCAN relaxation in VASP, with core levels and a triplet's single point, 2 runs (380 atoms): 1,915 to 2,271 s each on 32 vCPUs (AMD EPYC).", "r²SCAN relaxation of the perfect cell in VASP, with core levels (380 atoms): 366 s on 32 vCPUs (Intel Xeon).", "r²SCAN single points without a core hole and with each, in VASP, from a semilocal warm-up, 4 runs (380 atoms): 511 to 1,499 s each on 32 vCPUs (AMD EPYC, Intel Xeon)."]}